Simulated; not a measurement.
{"formula": "Ba4Ga2O7", "space_group": "P2_1/c", "property": "point defect", "of": {"defect": "interstitial Ga"}, "method": {"name": "HSE06 supercell at one k-point, with the atoms held where r²SCAN left them after a search in PBEsol, and corrected for its size", "program": "VASP 6.6.1, with our DFT code for the band gap and the permittivities, and pydefect 0.10.1 for the correction", "known_error": "This sort of defect wasn't checked systematically, but donors' levels deeper than 0.1 eV were 0.3 eV from measured ones on average, and anion vacancies' 0.5 eV."}, "notes": ["Each charge's spin was chosen at a k-point that splits degenerate levels, and in PBEsol unless another came close there, so a higher one may be the true one. Only its likeliest places were calculated, so a lower one may have been missed. Only the nearest neighbours are listed, so longer bonds may be left out.", "The remaining notes are on the crystal's structure and ground state.", "The gap in r²SCAN is typically 20 to 30% too narrow, by our tests."], "caution": "Some of these results are doubtful; see the notes after them.", "structure": {"cell": {"a": 17.72, "b": 10.683, "c": 7.293, "beta": 98.77}, "sites": [["Ba", "4e", 0.0773, 0.0841, 0.6754], ["Ba", "4e", 0.0964, 0.7144, 0.5066], ["Ba", "4e", 0.2452, 0.2142, 0.9566], ["Ba", "4e", 0.2503, 0.5452, 0.7945], ["Ba", "4e", 0.4043, 0.7365, 0.5486], ["Ba", "4e", 0.4194, 0.1044, 0.6696], ["Ga", "4e", 0.0661, 0.0737, 0.2036], ["Ga", "4e", 0.2652, 0.5599, 0.299], ["Ga", "4e", 0.4106, 0.071, 0.187], ["O", "2a", 0, 0, 0], ["O", "4e", 0.0064, 0.6559, 0.1816], ["O", "4e", 0.1001, 0.5682, 0.8381], ["O", "4e", 0.1418, 0.1848, 0.1793], ["O", "4e", 0.1827, 0.5344, 0.4186], ["O", "4e", 0.2609, 0.0613, 0.6176], ["O", "4e", 0.2842, 0.7196, 0.2319], ["O", "4e", 0.3445, 0.1773, 0.2837], ["O", "4e", 0.3524, 0.0023, 0.9682], ["O", "4e", 0.4254, 0.5638, 0.8481], ["O", "4e", 0.4946, 0.1603, 0.1497]], "relaxed_in": "r²SCAN", "starting_structure": "a measured one from the Crystallography Open Database"}, "values": {"host_band_gap_eV": 5.04, "stable_charges": [3, 1, -1, -2, -3], "transition_levels": [{"charges": "+3/+1", "above_valence_band_eV": 2.71, "below_conduction_band_eV": 2.33}, {"charges": "+1/-1", "above_valence_band_eV": 4.01, "below_conduction_band_eV": 1.03}, {"charges": "-1/-2", "above_valence_band_eV": 4.06, "below_conduction_band_eV": 0.98}, {"charges": "-2/-3", "above_valence_band_eV": 4.84, "below_conduction_band_eV": 0.2}]}, "ground_state": {"method": "r²SCAN", "program": "our DFT code", "energy_above_hull_meV_per_atom": 0, "magnetic_order": "none"}, "notes_on_the_results": {"notes": ["Charges from +3 to −3 were calculated, in a supercell of 156 atoms whose images lie 12.9 Å apart. There, at one mean-value k-point, away from Γ, VASP relaxed 16 defect structures with PBEsol, and then, with r²SCAN, the best at each charge that the defect held. A relaxation stops, often at its first step in the second functional, once it is predicted to gain under 4 meV more in the first or 8 meV in the second, and that gain is counted. One that runs out of steps may have up to 50 meV left. The size correction (after Kumagai and Oba) uses a static permittivity taken as 22 to 23 by axis. In our DFT code's perturbation theory with r²SCAN a polar vibration is too near zero in frequency to fix the permittivity, and that vibration is taken as real and very soft.", "VASP then ran HSE06 on seven of the defect's structures and on the perfect cell, with the atoms held. Those are the states that were stable in r²SCAN or might become so, and the hybrid hasn't tested any other charge. The valence-band top is the perfect cell's highest level, moved by r²SCAN's step from its k-point to the true top, and the gap of 5.0 eV is HSE06's by our DFT code.", "As the Fermi level rises through the gap, the defect's charge goes from +3 to +1, then −1, then −2, then −3. (+3/+1) lies 2.71 eV above the valence-band top and 2.33 eV below the conduction-band bottom. It takes more than one electron at once (negative U), and there the charge +2 lies 0.48 eV higher. (+1/−1) lies 4.01 eV above the valence-band top and 1.03 eV below the conduction-band bottom. It takes more than one electron at once (negative U), and there the charge 0 lies 0.41 eV higher. (−1/−2) lies 4.06 eV above the valence-band top and 0.98 eV below the conduction-band bottom. (−2/−3) lies 4.84 eV above the valence-band top and 0.20 eV below the conduction-band bottom.", "Counting from the valence-band top, the study from r²SCAN's energies, in the same gap, has (+3/+1) at 2.63 eV; (+1/−1) at 3.88 eV; (−1/−2) at 4.01 eV; (−2/−3) at 4.74 eV.", "At a charge of +3, it has 4 O at 1.84 to 1.92 Å, and one Ba atom has moved 1.0 Å away from it. At a charge of +1, it has 3 O at 2.01 to 2.07 Å, and one Ba atom has moved 0.7 Å away from it. At a charge of −1, it has 1 O at 1.82 Å, and one O atom has moved 1.7 Å off its site. At a charge of −2, with one unpaired electron and 46% of the atoms' spin on one Ga, it has 1 O at 1.88 Å, and one O atom has moved 1.8 Å away from it. At a charge of −3, it has 1 O at 2.02 Å and 1 Ga at 2.30 Å, and one O atom has moved 1.6 Å away from it.", "That near the conduction-band bottom, and at so high a charge, (−2/−3) may not lie in the gap at all, given the error of the correction for the cell's size.", "In the study in r²SCAN, the last electron at a charge of −3 is bound hardly more deeply, if at all, than one that traps itself in the perfect crystal, which gains 0.53 eV with its self-interaction avoided. So it may belong or pass to the host, and that charge may not be stable. HSE06 often makes so wide a gap too narrow, by a few tenths of an eV or, in the widest, by over 2 eV, so levels may lie further from one edge or both than is given, and one just inside the true gap may be missed."]}, "run_times": {"this_property": ["Our DFT code, r²SCAN single point (78 atoms, 12 k-points): 63 s on 4 vCPUs (Intel Xeon 6975P-C).", "Our DFT code, HSE06 single point with band energies (78 atoms, 4 k-points, bands at 1 k-point): 11 min on 32 vCPUs (AMD EPYC).", "Our DFT code, r²SCAN single point with band energies (78 atoms, 16 k-points, bands at 4 k-points): 1.9 min on 16 vCPUs (Intel Xeon).", "Our DFT code, r²SCAN DFPT Γ-point phonons, permittivity and Born charges with their ground state (78 atoms, 12 k-points, further k-points of its own for the field's response): 18 min on 16 vCPUs (AMD EPYC).", "pydefect, finite-size charge corrections, 27 runs: 2 to 3 s each on 4 vCPUs, summing to 68 s.", "Its runs, timed or not, include those on the perfect crystal, and the semilocal search for the defect's structures."]}}